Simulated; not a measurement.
{"formula": "Y2Ga2Te", "space_group": "R-3m", "property": "optical response and colour of a metal", "method": {"name": "r²SCAN", "program": "dft", "known_error": "In our tests on 21 metals, its reflectance near 633 nm missed the measured one by 4 percentage points in the median, but by 19 to 28 in copper, TiN and AuAl₂, and in an earlier test by 38 in VN."}, "notes": ["The spectrum is that of independent particles, without local fields or spin–orbit coupling. The free electrons' damping isn't calculated, but taken as 0.1 eV. The transitions between bands are smeared by 0.1 eV, and their lifetimes, which would smooth peaks and dips, are left out.", "A reflectance is a flat surface's at normal incidence, and the colour is that of its mirror reflection in daylight. They and ε are means over polarisations. The film is free-standing and has that mean ε, and the sunlight is AM1.5G. The sphere is far smaller than the wavelength, and a value for a range is a mean over photon energy.", "The lowest plasmon is taken as the first energy at which ε₁ rises through zero with an ε₂ under 2, or under 5 if that zero is sharp. The strongest peak of energy loss can lie far higher. Over 8 eV ε₁ often grazes zero, so the plasmon can be many eV wide, and another zero could have counted. Its energy hasn't been tested against measurement."], "values": {"unscreened_plasma_energy_of_free_electrons_eV": 2.39, "polarisation_of_plasmon_and_onset": "none, as they are those of the mean ε", "lowest_plasmon_eV": 14.76, "interband_onset_eV": null, "reflectance_percent": {"450 nm": 44, "550 nm": 50, "633 nm": 46, "650 nm": 45}, "permittivity_at_633_nm": {"ε1": 11, "ε2": 17}, "interband_ε2": {"0.5 eV": 15, "0.75 eV": 19, "1 eV": 13, "1.25 eV": 13, "1.5 eV": 15, "2 eV": 18, "3 eV": 11, "5 eV": 11}, "colour_CIELAB": {"L*": 75, "a*": -5, "b*": 4, "C*": 6}, "sunlight_absorbed_by_an_opaque_piece_percent": 55, "daylight_through_a_10_nm_film_percent": 23, "width_of_hyperbolic_range_eV": 0.0, "absorption_of_a_small_sphere_in_water_um2_per_um3": {"400 to 700 nm": 14, "700 to 1350 nm": 4.7}, "mean_interband_ε2_from_800_to_2500_nm": 15}, "structure": {"cell": {"a": 4.189, "c": 24.037}, "sites": [["Y", "6c", 0, 0, 0.4158], ["Ga", "6c", 0, 0, 0.1798], ["Te", "3a", 0, 0, 0]], "relaxed_in": "r²SCAN", "starting_structure": "a guess, made by putting other elements into another crystal's structure, and relaxing or resizing it with learned potentials"}, "ground_state": {"method": "r²SCAN", "program": "dft", "energy_above_hull_meV_per_atom": 0, "magnetic_order": "none"}, "notes_on_the_results": {"notes": ["The mean ε₁ first rises through zero at 0.41 eV, but with an ε₂ of 22 that is too damped to count as a plasmon. The lowest zero that is sharp, or has little loss, is the plasmon at 14.76 eV.", "Up to 8 eV, the mean ε₂ of the transitions between bands has local peaks of 19 at 0.8 eV, 20 at 2.2 eV and 12 at 5.1 eV. It is already over 1 at 0.3 eV, the lowest energy that is looked at, so no onset is given. A clear window, in which it stays under 1 just above the plasmon, is looked for only where the plasmon lies under 5 eV.", "At 633 nm, depending on the polarisation, it reflects 49% across c and 39% along c, a contrast of 10 points.", "The absorption of a small sphere of it in water has no strong, clear peak between 0.5 and 5 eV, but rises to 40 μm² per μm³ by 5 eV. The sphere's plasmon needs ε₁ near −3.5 and a small ε₂.", "From 2.37 eV to 2.67 eV, ε₁ is negative for one polarisation and positive for another, and that is the widest of several such stretches. But to count as hyperbolic it has to be larger in size than ε₂ in both, and no such range is 0.05 eV wide. Within that stretch it comes nearest at 2.48 eV, where ε is −1.0 + 17i across c and 6.4 + 14i along c."]}, "run_times": {"this_property": ["r²SCAN single point with independent-particle optics (5 atoms, 578 k-points, 45 empty bands): 46 min on 4 vCPUs (AMD EPYC)."]}}